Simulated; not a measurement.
{"stack_from_the_bottom_up": "Rh(111) | 3 atomic planes of Ta-terminated rock-salt TaN(111) | Rh(111)", "subject": "The electrical resistance and the adhesion of a thin crystalline layer between two conductors, as at the floor of a via in a chip's wiring.", "series": ["Conductors on both sides of 3 atomic planes of Ta-terminated rock-salt TaN(111) (what changes is the conductor, and with it the match of the lattices)", "Rh(111) | 3 atomic planes of Ta-terminated rock-salt TaN(111) | another conductor (what changes is that conductor, and with it the match of the lattices)", "Films of Ta-terminated rock-salt TaN(111) between two crystals of Rh(111) (what changes is the film's thickness)"], "method": {"structure": "Plane-wave PAW r²SCAN in our DFT code, at 0 K, with a smooth cutoff centred on 510 eV and no spin–orbit coupling. The slab has 49 atoms and 25 Å², with vacuum beyond it and a dipole correction. Its crystals share one plane lattice, at which each bulk was relaxed along the normal. Each lead's outer planes keep that bulk's spacing, and the upper ones move as one block. The rest was relaxed with 28 k-points in the plane and 0.2 eV of Gaussian smearing, without spin.", "search": "The learned potentials PET-MAD-XS and PET-MAD proposed forms, in 360 relaxations and short anneals. Those varied each crystal's translation and twin, and the number of each lead's atoms at its face (by whole formula units), which come from or go to its bulk. 2 of 2 independent searches ended within 0.01 J/m² of PET-MAD's lowest. r²SCAN relaxed 3 forms, and the lowest that kept both leads' crystals whole is given. The faces, their terminations and orientation, and the repeat were chosen, and not searched. The interfaces were kept sharp, so mixing and reaction weren't tried. A separate search, which let N move, follows the structure.", "resistance": "Landauer transmission at zero bias between two semi-infinite perfect crystals, from plane-wave PAW DFT in our DFT code, in r²SCAN, PBEsol and LAK (the meta-GGA of Lebeda, Aschebrock and Kümmel), all on one structure. The junction's potential comes from a slab of 89 atoms, with about 15 Å or more of each crystal, k-points that span 38 Å or more, a Gaussian smearing of 0.1 eV and no search for lower electronic states. Each crystal's potential comes from a bulk run of its own. The plane waves fade out smoothly around 510 eV in r²SCAN, 480 eV in PBEsol and 570 eV in LAK. The conductance per area, G, is averaged over the electrons' energies at 300 K, with the atoms at rest, and is summed over 202 inequivalent k-points in r²SCAN, on a fixed mesh of 20×20. With G₁ and G₂ the perfect crystals' ballistic conductances, the specific resistance is 1/G − (1/G₁ + 1/G₂)/2, a formula that takes the arriving electrons' directions to be randomised. 1 fΩ m² is 10⁻¹⁵ Ω m².", "adhesion": "The work of adhesion parts two materials. A bare lead is left with a perfect, pure face, for which any atoms come from or go to its bulk, and a film stays on its other side. The stack has the same layers from both ends, so only its upper side was parted. Each half keeps the stack's plane lattice, and was shaken and relaxed by r²SCAN, with no search for reconstructions. The energies are single points with 66 k-points and 0.15 eV of smearing, extrapolated to none, each with a search for lower electronic states, which tries other magnetic orders in r²SCAN only. PBEsol and RPBE use r²SCAN's structures, scaled evenly to their own mean volume of the two leads."}, "checks_and_errors": {"resistance": "This method missed its lab check. On sharp joins of 27 pairs of elemental metals, the main method differed from the resistances measured in cold, mostly sputtered multilayers by a factor of 1.8 on average, with 16 too high, and several off by over threefold. A magnet counted by a quarter of the sum of its two spins' resistances. Without the 4 pairs that mix most in those samples the mean factor was 1.6. Where two pairs' measurements differ by over 75%, it ordered them rightly 83% of the time. Through a layer of h-BN it was many orders of magnitude under the one measurement, whose transferred sheet may not have been in clean contact. We found no usable measurement for a conducting liner, a residue or a compound's join. As a second code, SIESTA with TBtrans repeated 88 of our smaller junctions in PBEsol, on the same structures and by the same formula. Of those, 53 had a liner or residue, and 81 were drawn at random. It gave no result on 2 more. It hadn't finished 2 more. Our DFT code's whole resistance differed from SIESTA's by a median 1.9%, and by at most 17%.", "adhesion": "Works of adhesion missed our lab check, on 12 similar pairs, nearly all with Cu. Clean cells at 0 K differed from the measurements, most of which were made hot, by 99% of their size on average (10 too high).", "our_tests_of_these_stacks": "In 12 stacks, longer leads with refined k-points moved the resistance by under 4%, but by 9% through graphene. In eight, denser k-points moved the work by under 1%. Relaxing 4 Å more of each lead moved the work by up to 3%, and the resistance by up to 4% in six joins and by 5, 9 and 21% through three crystalline films. In 11 such stacks drawn at random, a search of twice the effort from another seed found a form over 0.01 J/m² lower once, by 0.08 J/m². The match matters more: Mo(001) | TiN(001) | Mo(001) had about three times the resistance and twice the adhesion with Mo[100] along TiN[110], atom for atom, as with their cube axes aligned, at 8:9 cells.", "limits": "The film has no vacancies or grain boundaries, and its atoms are at rest, so it lacks a real film's own resistivity, and its resistance needn't rise with its thickness. A real liner is often amorphous, off its formula or oxidised. A small repeat has no widely spaced misfit dislocations, and fixes the crystals' orientation and strain. The given work keeps TaN's Ta face ideal, both in the stack and bare, though the bare face is only a local minimum. "}, "layers_in_r²SCAN": {"lower Rh": {"crystal": "fcc", "surface_cells": 4, "principal_strains_in_the_plane_percent": [0.1, 0.1], "strain_along_the_normal_percent": 0.0}, "TaN": {"crystal": "rock salt", "surface_cells": 3, "principal_strains_in_the_plane_percent": [-0.1, -0.1], "height_from_its_lowest_atom_to_its_highest_A": 2.56, "mean_and_largest_distance_of_an_atom_from_its_crystal's_site_A": [0.07, 0.14], "least_angle_between_its_closest_rows_of_metal_atoms_and_those_of_the_crystal_below_deg": 30}, "upper Rh": {"crystal": "fcc", "surface_cells": 4, "principal_strains_in_the_plane_percent": [0.1, 0.1], "strain_along_the_normal_percent": 0.0, "least_angle_between_its_closest_rows_of_metal_atoms_and_those_of_the_crystal_below_deg": 30, "orientation": "the lower lead's, turned by 180° about the normal"}, "atoms_added_to_the_lower_and_the_upper_lead's_perfect_face": [0, 0]}, "resistance": {"by_method": {"r²SCAN": {"specific_resistance_fOhm_m2": 1.01, "conductance_per_fOhm_m2": 0.6822, "perfect_crystal's_ballistic_conductance_per_fOhm_m2": 2.21, "percent_of_channels_reflected": 69.2, "change_in_the_resistance_on_every_other_k_point_percent": -1.5}, "PBEsol": {"specific_resistance_fOhm_m2": 0.998, "conductance_per_fOhm_m2": 0.689, "perfect_crystal's_ballistic_conductance_per_fOhm_m2": 2.21, "percent_of_channels_reflected": 68.8, "change_in_the_resistance_on_every_other_k_point_percent": -2.3}, "LAK": {"specific_resistance_fOhm_m2": 1.04, "conductance_per_fOhm_m2": 0.6723, "perfect_crystal's_ballistic_conductance_per_fOhm_m2": 2.23, "percent_of_channels_reflected": 69.8, "change_in_the_resistance_on_every_other_k_point_percent": -1.4}}, "range_across_methods_as_percent_of_their_mean": 3.9, "what_it_adds_to_a_via_of_10_by_10_nm_in_r²SCAN_ohm": 10.1}, "adhesion": {"TaN | upper Rh": {"work_of_adhesion_J_m2": {"r²SCAN": 6.0, "PBEsol": 6.14, "RPBE": 5.16}, "work_functions_of_the_parted_faces_in_r²SCAN_eV": {"lower half": 5.0, "upper half": 5.14}}}, "with_copper_for_comparison": {"Cu(111) | 3 atomic planes of Ta-terminated rock-salt TaN(111) | Cu(111)": {"specific_resistance_fOhm_m2": {"r²SCAN": 0.995, "PBEsol": 1.0, "LAK": 0.983}, "work_of_adhesion_J_m2": {"r²SCAN": 4.01, "PBEsol": 4.2, "RPBE": 3.21}, "notes": ["These values are for the TaN's ideal Ta face. The lowest form that we found with N moved out from beneath such a face (1 N at the lower face, where each plane has 9 sites) is 0.08 J/m² higher in r²SCAN (2% of that interface's work)."]}}, "bonds_and_charges_in_r²SCAN": {"lower Rh | TaN": {"spacing_of_the_two_first_layers_A": 2.16, "their_ranges_of_heights_A": [0.08, 0.0], "pairs_of_the_two_materials": {"Rh-N": {"shortest_A": 3.51}, "Rh-Ta": {"shortest_A": 2.41, "within_3.44_A": {"per_nm2": 47.9, "mean_A": 2.86}}}, "atoms_at_the_interface": {"lower Rh": {"Rh": {"atoms": 4, "mean_bader_charge_e": -0.41, "mean_hirshfeld_moment_muB": -0.01}}, "TaN": {"Ta": {"atoms": 3, "mean_bader_charge_e": 1.5, "mean_hirshfeld_moment_muB": 0.01}}}}, "TaN | upper Rh": {"spacing_of_the_two_first_layers_A": 2.16, "their_ranges_of_heights_A": [0.0, 0.08], "pairs_of_the_two_materials": {"N-Rh": {"shortest_A": 3.52}, "Ta-Rh": {"shortest_A": 2.41, "within_3.44_A": {"per_nm2": 47.9, "mean_A": 2.86}}}, "atoms_at_the_interface": {"TaN": {"Ta": {"atoms": 3, "mean_bader_charge_e": 1.5, "mean_hirshfeld_moment_muB": 0.01}}, "upper Rh": {"Rh": {"atoms": 4, "mean_bader_charge_e": -0.41, "mean_hirshfeld_moment_muB": -0.01}}}}, "the leads' deeper relaxed planes": {"lower Rh": {"Rh": {"atoms": 8, "mean_bader_charge_e": -0.01, "mean_hirshfeld_moment_muB": -0.08}}, "upper Rh": {"Rh": {"atoms": 8, "mean_bader_charge_e": -0.01, "mean_hirshfeld_moment_muB": -0.08}}}, "net_bader_charge_e_per_nm2": {"lower Rh": -6.9, "TaN": 13.8, "upper Rh": -6.9}}, "notes": ["These values are for the TaN's ideal Ta face. The lowest form that we found with N moved out from beneath such a face (1 N at the upper face, where each plane has 3 sites) is 1.07 J/m² higher in r²SCAN (18% of that interface's work). So small a repeat can't show whether a smaller share would gain.", "r²SCAN found moments of up to 0.4 μB in the stack, 0.4 μB in the lower half and 0.4 μB in the upper half, counting the slab's far faces. The other methods' single points lost them, so those moments may be an artefact of r²SCAN."], "structure": {"about": "The relaxed slab. Its first 8 atoms and its next 8 are perfect crystal, which the lower and the upper lead continue.", "cell_A": [[5.3783, 0.0, 0.0], [-2.6892, 4.6578, 0.0], [0.0, 0.0, 38.0]], "atoms_A": [["Rh", 0.0, 3.105, 8.694], ["Rh", 1.345, 0.776, 8.694], ["Rh", 2.689, 3.105, 8.694], ["Rh", 4.034, 0.776, 8.694], ["Rh", -1.345, 3.881, 6.5], ["Rh", 0.0, 1.553, 6.5], ["Rh", 1.345, 3.881, 6.5], ["Rh", 2.689, 1.553, 6.5], ["Rh", -0.006, 1.564, 28.828], ["Rh", -1.35, 3.893, 28.828], ["Rh", 2.684, 1.564, 28.828], ["Rh", 1.339, 3.893, 28.828], ["Rh", -1.35, 2.34, 31.022], ["Rh", -0.006, 0.011, 31.022], ["Rh", 1.339, 2.34, 31.022], ["Rh", 2.684, 0.011, 31.022], ["Rh", 4.032, 0.785, 15.382], ["Rh", 2.742, 3.036, 15.305], ["Rh", 1.249, 0.776, 15.302], ["Rh", 0.037, 3.199, 15.304], ["Rh", 2.67, 1.524, 13.049], ["Rh", 1.383, 3.886, 13.05], ["Rh", -0.021, 1.59, 13.05], ["Rh", -1.346, 3.886, 13.061], ["Rh", 1.345, 2.331, 10.855], ["Rh", 0.005, 4.653, 10.857], ["Rh", -1.35, 2.331, 10.856], ["Rh", 0.005, 0.008, 10.857], ["Ta", -0.465, 2.286, 17.479], ["Ta", 2.288, 0.802, 17.479], ["Ta", 2.198, 3.93, 17.478], ["N", 4.029, 0.786, 18.892], ["N", -1.349, 3.892, 18.616], ["N", 1.341, 2.34, 18.771], ["Ta", 3.155, 2.389, 20.041], ["Ta", 0.476, 0.745, 20.042], ["Ta", 0.391, 3.886, 20.041], ["Rh", 1.433, 3.888, 22.217], ["Rh", 2.633, 1.492, 22.218], ["Rh", -1.348, 3.896, 22.135], ["Rh", -0.043, 1.65, 22.217], ["Rh", 0.017, 4.637, 24.471], ["Rh", 1.342, 2.342, 24.465], ["Rh", 0.016, 0.047, 24.471], ["Rh", 3.991, 2.343, 24.472], ["Rh", 1.348, 0.789, 26.665], ["Rh", -0.007, 3.112, 26.665], ["Rh", 4.03, 0.788, 26.667], ["Rh", 2.682, 3.124, 26.666]]}, "forms_with_N_moved_into_an_interface": {"method": "A separate search moved N from the plane just beneath either Ta face into the interface, and left vacancies. An N counts as moved if it ends beyond the outer Ta plane's mean height. In 225 relaxations, the learned potentials PET-MAD-XS and PET-MAD varied how many moved, their places and the crystals' translation. r²SCAN relaxed their lowest form for 2 counts of moved N. The share between the two faces is the potentials' choice, and an energy covers both. N wasn't taken from deeper planes or dissolved in a neighbour, so a lower form may well exist, and no barrier was calculated. The single points, transmissions and partings are made as for the given form, and the last two only where this one is lower.", "r²SCAN_energy_over_the_lowest_ideal_form_on_the_relaxations'_k_points_J_m2": {"0 N at the lower face and 1 at the upper": 1.07, "0 N at the lower face and 2 at the upper": 2.45}, "the_lowest": {"form": "At TaN | upper Rh, 1 N, for a plane's 3, lies 1.0 Å beyond the mean height of the TaN's outer Ta plane, and 2.2 Å from the nearest atom (Rh) of the other material.", "single_point_energy_over_the_given_form_J_m2": {"r²SCAN": 1.07, "PBEsol": 1.04, "RPBE": 0.96}, "notes": ["r²SCAN gives this form or the given one moments, in separate searches, so part of their difference may be one of magnetic state."]}}, "run_times": ["r²SCAN relaxation of a bulk crystal, in our DFT code, 2 runs (1 to 2 atoms): 6 s each on 8 vCPUs (AMD EPYC).", "r²SCAN relaxation of the bulk crystals on their common plane lattice, in our DFT code (2 atoms): 23 s on 16 vCPUs (AMD EPYC).", "search for the stack's forms with the learned potentials PET-MAD-XS and PET-MAD, 2 runs (49 atoms): 188 to 321 s each on 16 vCPUs (AMD EPYC, Intel Xeon).", "r²SCAN relaxation of the stack, in our DFT code, 3 runs (49 atoms): 159 to 215 s each on 16 vCPUs (AMD EPYC).", "r²SCAN single point, in our DFT code (49 atoms): 91 s on one H200.", "r²SCAN relaxation of one of the parted halves, in our DFT code, 2 runs (20 to 29 atoms): 43 to 75 s each on 16 vCPUs (AMD EPYC).", "r²SCAN single point, in our DFT code, 3 runs (20 to 49 atoms): 437 to 1,961 s each on 16 vCPUs (AMD EPYC).", "PBEsol relaxation of a bulk crystal, in our DFT code (1 atoms): 5 s on 8 vCPUs (AMD EPYC).", "PBEsol single point, in our DFT code, 2 runs (29 to 49 atoms): 13 to 24 s each on one H200.", "RPBE relaxation of a bulk crystal, in our DFT code (1 atoms): 5 s on 8 vCPUs (AMD EPYC).", "RPBE single point, in our DFT code, 2 runs (29 to 49 atoms): 22 to 25 s each on one H200.", "PBEsol single point, in our DFT code, 2 runs (20 to 49 atoms): 82 to 265 s each on 16 vCPUs (AMD EPYC).", "RPBE single point, in our DFT code, 2 runs (20 to 49 atoms): 186 to 458 s each on 16 vCPUs (AMD EPYC).", "r²SCAN transmission in our DFT code (89 atoms): 54 s on one H200.", "PBEsol transmission in our DFT code (89 atoms): 52 s on one H200.", "LAK transmission in our DFT code (89 atoms): 49 s on one H200.", "search for forms with N moved into an interface with the learned potentials PET-MAD-XS and PET-MAD (49 atoms): 172 s on 16 vCPUs (Intel Xeon).", "r²SCAN relaxation of the stack, in our DFT code, 2 runs (49 atoms): 16 to 30 s each on one H100."]}